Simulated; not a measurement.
{"film": "amorphous In–Ga–Zn oxide (In:Ga:Zn = 4:2:3)", "defect": "one added H", "method": "Plane-wave PAW DFT in our DFT code, at the one k-point (¼, ¼, ¼) and at the film's own fixed lattice. r²SCAN found the structures, with the middle of a smooth cutoff at 330 eV in the searches and then at 540 eV. HSE06, DD-PBE0 and HISS are single points at those structures, at 510 eV. DD-PBE0 has 1/ε∞ = 0.267 of exact exchange, by the film's calculated ε∞, and HISS is a double range-separated hybrid. An even number of electrons was relaxed without spin, and then tested for a lower magnetic state in r²SCAN, but in the hybrids only at saddles with a narrow gap. \"HSE06, relaxed\" is no single point, but has each structure converged again in HSE06. At each charge DFT relaxed starting structures about the site, and for a full shell that stayed there a learned potential proposed more. The lowest form at the site was taken, which needn't be the lowest in the cell. Where hops were searched, it then settled, step by step, into any lower minimum that it reaches with its electrons kept, either over less than 0.2 eV or, if that minimum is no hop away, by a way no higher than its lowest hop. Values are for the settled form unless they say otherwise. H was searched throughout one sphere, of radius 3.5 Å about an O, so its forms lie at different places. At +1 it's a hydroxyl. At −1 it was searched as H⁻ on metal, and separately as a hydroxyl beside two electrons that metals trap within 4.2 Å of the H, and a level takes the lower of those in each method unless it says otherwise. That second search mostly began by drawing two metals together as the O between them made way. It had no learned potential, hops or settling, so how fast its form arises is unknown, and charge 0 wasn't started from it. A formation energy has the Fermi level at the conduction edge, counts O from ½O₂ and H from ½H₂ at rest, and has Kumagai and Oba's correction for a charge's images. A level (q/q′) is the Fermi level at which those charges tie. Levels are counted from the same method's conduction edge in the perfect cell, with its atoms at rest, so a negative one is in the gap and a positive one in the band. A hop moves an O or H by over 1.5 Å to another site, or changes what an H is bonded to. It keeps any trapped electrons at every minimum and saddle on its way, and in r²SCAN has a barrier back of at least 0.15 eV. Its barrier is r²SCAN's highest saddle over the start, with no zero-point energy or correction for images. Where it has several, those within 0.1 eV of that one were tested too, and some lower ones, as where its prefactor is large. Its rate adds the waiting time over any of them that lengthens the wait by a quarter or more in some method. An untested one may still be the slowest. A rate is along that one way, and counts no time in any minimum but the start. A hop's end may fall further. A single hop may be undone, so these aren't the activation energies of diffusion. Rates are from harmonic transition-state theory with quantum modes and no thermal expansion, times Skodje and Truhlar's tunnelling factor for a parabolic barrier. A prefactor is one saddle's rate divided by exp(−barrier/kT), so it includes the zero-point energy, which the barrier leaves out. Every method's rate has r²SCAN's prefactor, in which any other mode within 15 cm⁻¹ of zero counts as 15. A site that has no such form, as one that traps nothing, has no value. A hop is a site's lowest of its sort in r²SCAN, even where the defect would sooner ionise. A site has no value where none of that sort was converged, and may have none where its search suggests a lower one, so those that have one needn't be typical. Nor has it one in a method in which the hop is shallow, with a filled level at its start or a counted saddle over the conduction edge or within 0.3 eV of it. Two sites of a cell that give the same values, as where they lead to one form, count once. Each quantity is over the sites that have it in all the methods shown, and a method that lacks over a fifth of its sites isn't shown. Sites are grouped by the metals about the vacant site, the hydroxyl's O or the hydride, and for a level about the O that was taken out.", "film's_making": "The film is modelled by 6 cubic, periodic and stoichiometric cells of 168 atoms, with no surface and no hydrogen of their own. A learned potential cooled each from a melt, at 10 K/ps from 1,900 to 700 K, at no pressure. 2 more of this film's cells were dropped for beginning to crystallise. r²SCAN relaxed the cells to zero pressure, though a cube keeps a shear stress of about 1 GPa, and aged them: it put a vacancy (neutral, and +2) or a proton at each O, or a hydride beside each metal atom, relaxed, undid that and relaxed again, and kept any form that was over 0.04 eV lower with no O–O or metal–metal bond. A wider search can still find lower ones. A sputtered or ALD film isn't made so, and its structure may differ.", "known_errors": {"levels": "At 34 sites r²SCAN's search was repeated with twice the effort and another seed. Of their 60 forms, 49 kept their energy within 0.05 eV. Seven came out lower, by up to 0.4 eV (about 30% of r²SCAN's gap), and four higher, by up to 0.75. Forms in five compositions were relaxed again in cells eight times as large, in r²SCAN at the lower cutoff and with no new search. Some bare vacancies then gave their electrons to the band, and fell by 0.4 to 1.5 eV (30% of r²SCAN's gap or more), so the small cell can hold forms that a film wouldn't. They were all three neutral ones whose filled level lay within 0.3 eV of the conduction edge, three of 13 from there to 0.7, and seven of nine at +1 within 0.6, but none of 13 deeper forms. With electrons kept at the defect, 39 levels moved by 0.05 eV (root mean square; 4% of that gap), and 81 formation energies by 0.06, but 20 others, in which more than five atoms move over 0.5 Å, by 0.18 (15%). At the same structures, 16 r²SCAN levels differed in VASP by 0.04 eV, and 40 formation energies by 0.07 (root mean squares; 3 and 5% of the gap). From each method's conduction edge, 29 levels lay on average 0.57 eV higher in r²SCAN than in the RPA with G₀W₀'s edge, and 0.40 higher in HSE06 (19 and 14% of G₀W₀'s gap). DD-PBE0's and HISS's differed from the RPA's by 2 and 5% of it (root mean squares), though their gaps are 17% wider. Those tests were made before the hydroxyl was searched at −1. With about twice the starts its energy stayed within 0.05 eV at 17 of 24 sites, fell at six, by up to 0.3 eV (about 25% of r²SCAN's gap), and rose at one, by 0.4. A site then also starts from the whole cell's other minima, which lowered about one in eight, by a median of 0.3 eV and up to 1.2. Others may be missed by as much. In cells eight times as large, 20 forms with two electrons trapped beside one H were relaxed again too. Five of the nine whose filled level lay over r²SCAN's conduction edge or within 0.3 eV of it gave them to the band, but none of 11 deeper ones. With their electrons kept, their levels moved by 0.05 eV (root mean square; 3% of r²SCAN's gap). With the hydroxyl, 13 r²SCAN levels differed in VASP by 0.02 eV (2% of the gap), and 11 lay on average 0.57 eV over the RPA's, HSE06's 0.36 over, DD-PBE0's 0.04 under and HISS's 0.06 over (19, 12, 1 and 2% of G₀W₀'s gap). The correction for images puts its whole charge at the H, which by a model of two point charges lowers its level by about 0.02 eV.", "hops": "At 34 sites r²SCAN's search was repeated with twice the effort and another seed. Of their 50 lowest barriers, 37 stayed within 0.05 eV. The rest moved by a median of 24%, and three several-fold, mostly as the defect began in another form. At the full cutoff and with opposite finite differences, 12 hops' r²SCAN prefactors moved by 0.08 of a decade (root mean square; 20%), but the harmonic approximation itself wasn't tested. Converged again in cells eight times as large, in r²SCAN at the lower cutoff, 61 barriers moved by 0.10 eV (root mean square; 12% of their mean), and most where the defect rearranges the film widely. Nine more had saddles whose filled level lay over r²SCAN's conduction edge or within 0.3 eV of it, and at least four of those ionised. Even with their electrons kept at the defect, the nine fell by 25% on average (17% in HSE06 at those structures), and two by over 75%. At the same structures, 31 r²SCAN barriers differed in VASP by 0.05 eV (root mean square; 6%). Against the RPA at the same structures, 36 barriers of defects with H were on average 12% lower in r²SCAN, and 7 to 8% in HSE06 and DD-PBE0, while HISS's scattered by 12%. For 24 of bare vacancies, the root mean square difference was 5% in HSE06 and DD-PBE0, 10% in r²SCAN and 14% in HISS. "}, "lab_check": {"levels": "We found no measured thermodynamic level or formation energy of this defect in an amorphous film, so those and their trends with composition are unchecked. r²SCAN and HSE06 make H a shallow donor in crystalline ZnO, In₂O₃ and β-Ga₂O₃, as H or muonium is observed to be, while DD-PBE0 and HISS put its (+1/−1) level 0.3 eV under β-Ga₂O₃'s conduction edge. In dense amorphous InGaZnO₄ each method makes the lowest H⁺ stabler than the lowest H⁻ up to the conduction edge, in all eight cells, and in HSE06 no neutral atom was stable at any of 58 sites, as measured carriers and muons imply. A hydroxyl beside two trapped electrons, which was searched after that check, is stabler than the cell's lowest H⁺ at the edge in one of them in DD-PBE0 and HISS, and in none in r²SCAN or HSE06. With no bar set, H⁻'s filled level there (at the 50 or so sites where it stood out from the valence band) was on average 27% shallower in HSE06 than a measured state that grows with H but may be OH's, and 3 to 6% deeper in HISS and DD-PBE0. Five of hydrogen's harmonic wavenumbers in crystalline ZnO and In₂O₃ were 5.3% from measured ones in r²SCAN (root mean square, with the stretches' anharmonicity taken out), which just misses our bar of 5%. HSE06's gap of amorphous InGaZnO₄ is 21% under measured ones, and DD-PBE0's and HISS's are 8 to 9% over.", "hops": "We found no measurement of single hops in a film, or of H⁻'s, so only H⁺'s long-range diffusion was tested. For H⁺ in crystalline In₂O₃, HSE06's diffusivity at 450 °C was 6 times the measured one, within our bar of 30 times, but its activation energy was 44% (0.21 eV) too high, which misses our bar of 25%. In amorphous InGaZnO₄, HSE06's diffusivity (a geometric mean of eight cells) was off from four measured ones by a factor of 12 (from the logarithms' root mean square), within the bar of 30, being about 12 times too low at 100 °C and 19 times too high at 400. Its activation energy was 54% (0.44 eV) over the slope through those four, which misses the bar of 25%, and the other methods' were 46 to 68% over. The search was widened after the first comparison, in which HSE06 had a factor of 14 and 61%. The four are from one study, by way of a later paper's figure, of films rich in H whose ratio we took to be 1:1:1, and don't lie on one line: deuterium's slope up to 200 °C is 0.89 eV, and H's from 300 °C is 1.29. In crystalline ZnO, where we set no bar as measured slopes disagree, HSE06's diffusivity at 300 °C was about 85 times two measured ones, which traps may lower. Models of films' anneals and transistors' drift that were built on like calculations have missed their tests against measurements."}, "density_g/cm³": 6.04, "sites": "24 in 6 cells, each chosen at random, apart from its cell's others", "of_which_are_in_a_lower_form_of_their_cell,_to_which_the_defect_led,_and_needn't_be_typical": 2, "mean_gap_eV": {"r²SCAN": 1.13, "HSE06": 2.22, "DD-PBE0": 3.07, "HISS": 3.14, "HSE06, relaxed": 2.27}, "sites_that_trap_no_further_electrons_in_r²SCAN,_which_alone_searched_them": 0, "other_sites_by_their_stable_charge_at_the_conduction_edge,_before_any_hop": {"r²SCAN": {"+1": 24}, "HSE06": {"+1": 24}, "DD-PBE0": {"+1": 23, "−1": 1}, "HISS": {"+1": 23, "−1": 1}, "HSE06, relaxed": {"+1": 22}}, "sites_whose_lowest_way_out_found_in_r²SCAN_is_to_ionise,_by_charge": {"−1": 6}, "the level (+1/−1) from the conduction edge, in eV": {"sites": 22, "mean": {"r²SCAN": 0.97, "HSE06": 0.79, "DD-PBE0": 0.43, "HISS": 0.49, "HSE06, relaxed": 0.74}, "standard_deviation": {"r²SCAN": 0.18, "HSE06": 0.21, "DD-PBE0": 0.21, "HISS": 0.27, "HSE06, relaxed": 0.21}, "least": {"r²SCAN": 0.59, "HSE06": 0.26, "DD-PBE0": -0.13, "HISS": -0.28, "HSE06, relaxed": 0.22}, "most": {"r²SCAN": 1.24, "HSE06": 1.12, "DD-PBE0": 0.79, "HISS": 0.88, "HSE06, relaxed": 1.06}, "note": "At 14 of those 22 sites it rests on a form that is shallow in r²SCAN, with a filled level over the conduction edge or within 0.3 eV of it, and half or more of such forms ionised in a larger cell."}, "the level (+1/−1) from the conduction edge once each charge has made the most downhill of its lowest few hops, if any, in eV": {"sites": 22, "mean": {"r²SCAN": 1.0, "HSE06": 0.82, "DD-PBE0": 0.46, "HISS": 0.52, "HSE06, relaxed": 0.78}, "standard_deviation": {"r²SCAN": 0.18, "HSE06": 0.2, "DD-PBE0": 0.21, "HISS": 0.26, "HSE06, relaxed": 0.21}, "least": {"r²SCAN": 0.59, "HSE06": 0.26, "DD-PBE0": -0.13, "HISS": -0.28, "HSE06, relaxed": 0.22}, "most": {"r²SCAN": 1.24, "HSE06": 1.12, "DD-PBE0": 0.79, "HISS": 0.88, "HSE06, relaxed": 1.06}, "note": "At 14 of those 22 sites it rests on a form that is shallow in r²SCAN, with a filled level over the conduction edge or within 0.3 eV of it, and half or more of such forms ionised in a larger cell."}, "the formation energy at charge +1, in eV": {"sites": 22, "mean": {"r²SCAN": -1.02, "HSE06": -0.86, "DD-PBE0": -0.5, "HISS": -0.53, "HSE06, relaxed": -0.82}, "standard_deviation": {"r²SCAN": 0.15, "HSE06": 0.15, "DD-PBE0": 0.15, "HISS": 0.17, "HSE06, relaxed": 0.15}, "least": {"r²SCAN": -1.27, "HSE06": -1.11, "DD-PBE0": -0.75, "HISS": -0.83, "HSE06, relaxed": -1.08}, "most": {"r²SCAN": -0.79, "HSE06": -0.62, "DD-PBE0": -0.26, "HISS": -0.25, "HSE06, relaxed": -0.59}, "HSE06's_mean_by_the_metals": {"In2Zn": "-0.87 at 5 sites", "In3": "-0.78 at 4 sites", "InZn2": "-0.80 at 6 sites"}}, "the formation energy at charge −1, in eV": {"sites": 24, "mean": {"r²SCAN": 0.91, "HSE06": 0.71, "DD-PBE0": 0.36, "HISS": 0.46, "HSE06, relaxed": 0.67}, "standard_deviation": {"r²SCAN": 0.35, "HSE06": 0.39, "DD-PBE0": 0.4, "HISS": 0.48, "HSE06, relaxed": 0.39}, "least": {"r²SCAN": 0.15, "HSE06": -0.33, "DD-PBE0": -0.73, "HISS": -1.02, "HSE06, relaxed": -0.37}, "most": {"r²SCAN": 1.55, "HSE06": 1.4, "DD-PBE0": 1.03, "HISS": 1.15, "HSE06, relaxed": 1.36}, "note": "At 14 of those 24 sites it rests on a form that is shallow in r²SCAN, with a filled level over the conduction edge or within 0.3 eV of it, and half or more of such forms ionised in a larger cell."}, "the highest filled Kohn–Sham level with over 8% on H, where that is near or over the valence edge, at charge −1, from the conduction edge, in eV": {"sites": 19, "mean": {"HSE06": -1.8, "DD-PBE0": -2.63, "HISS": -2.6, "HSE06, relaxed": -1.85}, "standard_deviation": {"HSE06": 0.23, "DD-PBE0": 0.23, "HISS": 0.25, "HSE06, relaxed": 0.22}, "least": {"HSE06": -2.16, "DD-PBE0": -3.0, "HISS": -2.95, "HSE06, relaxed": -2.19}, "most": {"HSE06": -1.22, "DD-PBE0": -2.04, "HISS": -1.94, "HSE06, relaxed": -1.3}, "HSE06's_mean_by_the_metals": {"In2": "-1.80 at 6 sites", "InZn": "-1.77 at 5 sites"}, "note": "It leaves out any site whose level is buried in the valence band in one of these methods, and so may be too shallow."}, "the trapped electrons' Kohn–Sham level, where it's the highest filled one, at charge −1, from the conduction edge, in eV": {"sites": 23, "mean": {"r²SCAN": -0.15, "HSE06": -0.68, "DD-PBE0": -1.44, "HISS": -1.13, "HSE06, relaxed": -0.83}, "standard_deviation": {"r²SCAN": 0.31, "HSE06": 0.42, "DD-PBE0": 0.46, "HISS": 0.54, "HSE06, relaxed": 0.33}, "least": {"r²SCAN": -0.75, "HSE06": -1.44, "DD-PBE0": -2.24, "HISS": -2.08, "HSE06, relaxed": -1.48}, "most": {"r²SCAN": 0.48, "HSE06": 0.27, "DD-PBE0": -0.35, "HISS": 0.18, "HSE06, relaxed": -0.22}, "note": "It leaves out any site whose level is buried in the valence band in one of these methods, and so may be too shallow. At 16 of those 23 sites it rests on a form that is shallow in r²SCAN, with a filled level over the conduction edge or within 0.3 eV of it, and half or more of such forms ionised in a larger cell."}, "the level (+1/−1) from the conduction edge with H⁻ alone at −1, in eV": {"sites": 22, "mean": {"r²SCAN": 1.19, "HSE06": 1.05, "DD-PBE0": 0.68, "HISS": 0.7, "HSE06, relaxed": 1.01}, "standard_deviation": {"r²SCAN": 0.21, "HSE06": 0.22, "DD-PBE0": 0.22, "HISS": 0.25, "HSE06, relaxed": 0.22}, "least": {"r²SCAN": 0.79, "HSE06": 0.58, "DD-PBE0": 0.19, "HISS": 0.07, "HSE06, relaxed": 0.54}, "most": {"r²SCAN": 1.53, "HSE06": 1.38, "DD-PBE0": 1.02, "HISS": 1.06, "HSE06, relaxed": 1.35}}, "the formation energy at charge −1 with H⁻ alone, in eV": {"sites": 24, "mean": {"r²SCAN": 1.35, "HSE06": 1.22, "DD-PBE0": 0.84, "HISS": 0.85, "HSE06, relaxed": 1.18}, "standard_deviation": {"r²SCAN": 0.42, "HSE06": 0.44, "DD-PBE0": 0.44, "HISS": 0.48, "HSE06, relaxed": 0.44}, "least": {"r²SCAN": 0.47, "HSE06": 0.31, "DD-PBE0": -0.07, "HISS": -0.14, "HSE06, relaxed": 0.27}, "most": {"r²SCAN": 1.92, "HSE06": 1.81, "DD-PBE0": 1.46, "HISS": 1.58, "HSE06, relaxed": 1.77}, "HSE06's_mean_by_the_metals": {"In2": "1.17 at 8 sites", "InZn": "1.13 at 6 sites"}}, "the energy at charge −1 of the hydroxyl beside trapped electrons, over H⁻'s, in eV": {"sites": 24, "mean": {"r²SCAN": -0.41, "HSE06": -0.49, "DD-PBE0": -0.46, "HISS": -0.34, "HSE06, relaxed": -0.5}, "standard_deviation": {"r²SCAN": 0.35, "HSE06": 0.35, "DD-PBE0": 0.36, "HISS": 0.41, "HSE06, relaxed": 0.34}, "least": {"r²SCAN": -1.02, "HSE06": -1.14, "DD-PBE0": -1.13, "HISS": -1.03, "HSE06, relaxed": -1.14}, "most": {"r²SCAN": 0.58, "HSE06": 0.31, "DD-PBE0": 0.33, "HISS": 0.33, "HSE06, relaxed": 0.31}, "note": "At 16 of those 24 sites it rests on a form that is shallow in r²SCAN, with a filled level over the conduction edge or within 0.3 eV of it, and half or more of such forms ionised in a larger cell."}, "the barrier of the lowest hop found at charge +1 (the proton moves to another O), in eV": {"sites": 17, "mean": {"r²SCAN": 0.66, "HSE06": 0.69, "DD-PBE0": 0.7, "HISS": 0.74, "HSE06, relaxed": 0.69}, "standard_deviation": {"r²SCAN": 0.27, "HSE06": 0.29, "DD-PBE0": 0.29, "HISS": 0.29, "HSE06, relaxed": 0.28}, "least": {"r²SCAN": 0.31, "HSE06": 0.32, "DD-PBE0": 0.33, "HISS": 0.35, "HSE06, relaxed": 0.32}, "most": {"r²SCAN": 1.28, "HSE06": 1.33, "DD-PBE0": 1.34, "HISS": 1.36, "HSE06, relaxed": 1.33}, "HSE06's_mean_by_the_metals": {"In2Zn": "0.69 at 5 sites", "In3": "0.69 at 3 sites", "InZn2": "0.59 at 4 sites"}}, "log10 of the rate per second of the lowest hop found at charge +1 (the proton moves to another O), at 100 °C": {"sites": 17, "mean": {"r²SCAN": 5.1, "HSE06": 4.7, "DD-PBE0": 4.6, "HISS": 4.0, "HSE06, relaxed": 4.7}, "standard_deviation": {"r²SCAN": 3.8, "HSE06": 3.9, "DD-PBE0": 3.9, "HISS": 3.8, "HSE06, relaxed": 3.9}}, "log10 of the rate per second of the lowest hop found at charge +1 (the proton moves to another O), at 250 °C": {"sites": 17, "mean": {"r²SCAN": 7.3, "HSE06": 7.1, "DD-PBE0": 7.0, "HISS": 6.5, "HSE06, relaxed": 7.1}, "standard_deviation": {"r²SCAN": 2.6, "HSE06": 2.7, "DD-PBE0": 2.7, "HISS": 2.6, "HSE06, relaxed": 2.7}}, "log10 of the rate per second of the lowest hop found at charge +1 (the proton moves to another O), at 400 °C": {"sites": 17, "mean": {"r²SCAN": 8.6, "HSE06": 8.4, "DD-PBE0": 8.3, "HISS": 8.0, "HSE06, relaxed": 8.4}, "standard_deviation": {"r²SCAN": 2.0, "HSE06": 2.0, "DD-PBE0": 2.0, "HISS": 2.0, "HSE06, relaxed": 2.0}}, "the barrier of the lowest hop found at charge −1 (H moves among the metals), in eV": {"sites": 19, "mean": {"r²SCAN": 0.74, "HSE06": 0.76, "DD-PBE0": 0.77, "HISS": 0.83, "HSE06, relaxed": 0.76}, "standard_deviation": {"r²SCAN": 0.43, "HSE06": 0.45, "DD-PBE0": 0.46, "HISS": 0.53, "HSE06, relaxed": 0.45}, "least": {"r²SCAN": 0.21, "HSE06": 0.23, "DD-PBE0": 0.22, "HISS": 0.12, "HSE06, relaxed": 0.23}, "most": {"r²SCAN": 1.8, "HSE06": 1.84, "DD-PBE0": 1.87, "HISS": 2.06, "HSE06, relaxed": 1.84}, "note": "In r²SCAN the defect would probably ionise first at 3 of them."}, "log10 of the rate per second of the lowest hop found at charge −1 (H moves among the metals), at 100 °C": {"sites": 19, "mean": {"r²SCAN": 3.3, "HSE06": 2.9, "DD-PBE0": 2.8, "HISS": 1.8, "HSE06, relaxed": 2.9}, "standard_deviation": {"r²SCAN": 5.4, "HSE06": 5.7, "DD-PBE0": 5.8, "HISS": 6.6, "HSE06, relaxed": 5.7}}, "log10 of the rate per second of the lowest hop found at charge −1 (H moves among the metals), at 250 °C": {"sites": 19, "mean": {"r²SCAN": 6.0, "HSE06": 5.8, "DD-PBE0": 5.7, "HISS": 5.0, "HSE06, relaxed": 5.8}, "standard_deviation": {"r²SCAN": 3.8, "HSE06": 4.0, "DD-PBE0": 4.1, "HISS": 4.6, "HSE06, relaxed": 4.0}}, "log10 of the rate per second of the lowest hop found at charge −1 (H moves among the metals), at 400 °C": {"sites": 19, "mean": {"r²SCAN": 7.6, "HSE06": 7.4, "DD-PBE0": 7.3, "HISS": 6.8, "HSE06, relaxed": 7.4}, "standard_deviation": {"r²SCAN": 2.9, "HSE06": 3.1, "DD-PBE0": 3.1, "HISS": 3.6, "HSE06, relaxed": 3.1}}, "the barrier of the lowest hop found at charge −1 (from H on metal to a hydroxyl), in eV": {"sites": 11, "mean": {"HSE06": 1.13, "DD-PBE0": 1.16, "HISS": 1.33, "HSE06, relaxed": 1.13}, "standard_deviation": {"HSE06": 0.46, "DD-PBE0": 0.47, "HISS": 0.53, "HSE06, relaxed": 0.45}, "least": {"HSE06": 0.57, "DD-PBE0": 0.59, "HISS": 0.65, "HSE06, relaxed": 0.57}, "most": {"HSE06": 1.83, "DD-PBE0": 1.87, "HISS": 2.18, "HSE06, relaxed": 1.81}, "note": "In r²SCAN the hop is shallow at 6 of them, where a larger cell would probably lower its barrier."}, "log10 of the rate per second of the lowest hop found at charge −1 (from H on metal to a hydroxyl), at 100 °C": {"sites": 11, "mean": {"HSE06": -0.8, "DD-PBE0": -1.2, "HISS": -3.5, "HSE06, relaxed": -0.8}, "standard_deviation": {"HSE06": 6.0, "DD-PBE0": 6.1, "HISS": 7.0, "HSE06, relaxed": 5.9}}, "log10 of the rate per second of the lowest hop found at charge −1 (from H on metal to a hydroxyl), at 250 °C": {"sites": 11, "mean": {"HSE06": 3.2, "DD-PBE0": 2.9, "HISS": 1.3, "HSE06, relaxed": 3.2}, "standard_deviation": {"HSE06": 4.2, "DD-PBE0": 4.3, "HISS": 5.0, "HSE06, relaxed": 4.2}}, "log10 of the rate per second of the lowest hop found at charge −1 (from H on metal to a hydroxyl), at 400 °C": {"sites": 11, "mean": {"HSE06": 5.5, "DD-PBE0": 5.3, "HISS": 4.0, "HSE06, relaxed": 5.5}, "standard_deviation": {"HSE06": 3.3, "DD-PBE0": 3.3, "HISS": 3.8, "HSE06, relaxed": 3.2}}}